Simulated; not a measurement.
{"material": "amorphous Ga₁₉Se₈₁", "family": "selector and phase-change alloys", "design": {"base": "Se", "second": "Ga", "second_percent": 19, "third": null, "third_percent": 0, "fourth": null, "fourth_percent": 0}, "nominal_atomic_percent": {"Ga": 19.0, "Se": 81.0}, "method": "One cell of this glass. A learned potential (a NEP) made a melt of about 100 atoms at 1400 K. The DFT code then cooled it on r²SCAN+rVV10's own forces, from 1200 to 300 K at 14 K/ps under 0.3 GPa, at Γ, with large-core PAW datasets, a cutoff of 300 eV, a smearing of 0.15 eV, steps of 10 fs and a loose convergence of the electrons. It then relaxed the atoms and the volume at 0 K, with its usual datasets. One cell's values scatter about the glass's. The load was chosen to bring six trial glasses near their measured densities when a learned potential cooled them. So fast a quench leaves more disorder than a real glass has, and the composition may really crystallise or unmix. The DFT code calculated the cells in r²SCAN+rVV10 at Γ, without spin. A cell counts as relaxed if no force is over 0.15 eV/Å. A learned potential proposes how the ions follow a strain or a field, and directions in which it slides are pinned. That can leave one cell's modulus a fifth too high. The moduli are Voigt's averages, an upper bound. Neighbours are counted within 0.4 Å of the sum of their covalent radii but not across four-membered rings, and their means are over the atoms. The mean bond length averages each kind of bond's median. The formation energy is from the elements' crystals, in the same build and at the same cutoff but on their own k-meshes, with no correction. The electrons' responses are plain r²SCAN's. ε∞ and the Born charges are by perturbation theory, on a shifted 2×2×2 mesh. The spectrum is the DFT code's, of independent electrons on a 2×2×2 mesh, with the empty bands raised by HSE06's shift. Tauc's line is fitted where α is 100,000 to 400,000 per cm. The index is at 1550 nm, from that spectrum alone. The index leaves out the defects' absorption, below the Tauc gap or under 0.25 eV in r²SCAN. From that cut up to the foot of the range of Tauc's fit, or to 0.2 eV above the cut if that is higher, ε₂ is capped by a curve of Tauc's form, (1 − cut/E)², which is scaled to meet the spectrum there, so that ε₂ falls to zero with no step. That shape is a choice. The cut, and the share of ε₂ that the cap keeps, are the whole glass's. A nearly gapless cell's index can be a fifth from the others'. The gap between a cell's HSE06 levels is left out where its gap at Γ in r²SCAN+rVV10 is under 0.25 eV, as such a cell may have a lower state with spin.", "check_against_measurements": "None of these values has been checked against measurements.", "atoms_in_the_cell": {"Ga": 18, "Se": 79}, "density_g_per_cm3": 4.357, "youngs_modulus_gpa": null, "mean_coordination": 2.577, "mean_bond_length_angstrom": 2.396, "formation_energy_ev_per_atom": -0.199, "refractive_index": 2.628, "tauc_gap_ev": 1.587, "bulk_modulus_gpa": null, "shear_modulus_gpa": null, "hse06_gap_between_levels_at_gamma_ev": null, "failures": ["It gave no response to a field. Its gap in r²SCAN is under 0.25 eV, at Γ or on a 2×2×2 mesh, which is too narrow for a response to a field."], "structure_relaxed_by_dft": {"cubic_cell_side_angstrom": 14.188, "positions_angstrom": {"Ga": [[11.35, 1.176, 0.0], [4.1, 10.182, 10.527], [2.533, 3.692, 8.566], [10.343, 13.111, 7.587], [3.624, 11.477, 7.254], [12.102, 12.564, 4.632], [11.178, 11.159, 10.472], [0.456, 1.992, 6.033], [13.529, 1.359, 2.579], [7.597, 2.742, 3.522], [13.643, 3.664, 8.569], [9.935, 14.026, 11.106], [11.2, 5.113, 10.739], [2.442, 7.874, 4.924], [11.844, 9.623, 6.884], [10.897, 10.999, 13.505], [5.448, 4.598, 5.742], [13.701, 4.073, 0.306]], "Se": [[9.963, 13.326, 5.259], [9.554, 1.519, 12.706], [9.157, 4.514, 2.817], [5.519, 3.825, 3.507], [12.536, 11.851, 2.346], [7.679, 7.493, 3.213], [6.903, 6.722, 9.468], [7.26, 7.187, 0.966], [0.331, 7.333, 2.091], [9.088, 4.836, 11.837], [0.423, 9.294, 0.792], [13.095, 6.25, 11.728], [10.754, 7.37, 9.326], [5.502, 6.902, 6.484], [11.236, 1.892, 2.248], [11.619, 3.116, 9.618], [0.144, 7.743, 4.39], [4.752, 3.509, 9.463], [12.461, 9.961, 12.056], [10.716, 2.892, 5.82], [1.093, 1.701, 8.377], [9.491, 6.225, 7.638], [10.163, 10.769, 8.337], [2.736, 12.029, 1.903], [4.614, 6.68, 10.364], [3.669, 6.992, 1.171], [4.935, 0.761, 7.417], [8.219, 9.104, 14.121], [7.2, 3.664, 7.118], [13.434, 11.107, 5.968], [12.831, 7.94, 8.33], [4.098, 6.9, 3.442], [4.638, 8.321, 12.017], [5.318, 10.19, 8.407], [12.461, 13.996, 8.203], [10.589, 8.663, 5.084], [7.892, 1.111, 1.828], [10.265, 4.958, 4.79], [1.783, 10.097, 10.022], [6.109, 9.274, 3.762], [14.004, 0.157, 4.606], [10.151, 9.47, 1.13], [4.936, 11.85, 12.072], [8.267, 2.029, 5.776], [13.558, 1.826, 13.322], [1.005, 5.299, 9.376], [13.285, 3.941, 6.147], [4.54, 13.225, 5.875], [2.937, 0.731, 11.558], [2.721, 2.208, 5.052], [1.132, 5.285, 13.254], [3.056, 4.804, 0.458], [8.382, 11.864, 2.538], [7.502, 10.881, 4.602], [0.535, 0.465, 0.688], [8.721, 8.064, 6.373], [11.558, 5.095, 0.626], [3.288, 10.213, 5.066], [3.213, 7.069, 7.111], [8.75, 0.115, 9.009], [7.007, 12.303, 8.838], [12.289, 13.431, 10.474], [2.619, 10.05, 0.514], [0.128, 3.722, 2.691], [4.42, 1.83, 0.65], [4.849, 1.802, 12.52], [1.62, 11.349, 3.79], [9.211, 11.757, 11.875], [11.839, 7.073, 13.537], [5.736, 0.189, 1.661], [1.725, 11.964, 8.591], [4.558, 4.488, 11.587], [11.096, 12.93, 0.77], [2.957, 4.381, 6.205], [2.52, 3.434, 2.884], [5.26, 13.746, 9.427], [6.939, 11.352, 0.944], [8.202, 6.976, 11.399], [2.934, 12.892, 12.702]]}}, "notes_on_the_results": {"why_null": "Values of hse06_gap_between_levels_at_gamma_ev that aren't known to be sound are left out. Values of youngs_modulus_gpa, bulk_modulus_gpa and shear_modulus_gpa that aren't known to be sound are left out."}, "run_times": ["melt and quench on a learned NEP in LAMMPS, and an anneal on PET-MAD-S 1.6, of which only 4 hot melts are used here, 6 runs (97 to 104 atoms): 1,029 to 1,109 s each on 4 vCPUs (AMD EPYC).", "r²SCAN+rVV10 dynamics in the DFT code, for one of a quench's four stages, 16 runs (97 to 104 atoms): 178 to 256 s each on one H100.", "r²SCAN+rVV10 relaxation, 4 runs (97 to 104 atoms): 461 to 911 s each on 8 vCPUs (Intel Xeon).", "r²SCAN optical spectrum and HSE06 levels in the DFT code, 4 runs (97 to 104 atoms): 125 to 194 s each on 16 vCPUs (AMD EPYC).", "r²SCAN+rVV10 elastic constants in the DFT code, with the ions' moves proposed by the learned potential PET-MAD-S 1.6, 4 runs (97 to 104 atoms): 212 to 613 s each on 16 vCPUs (AMD EPYC, Intel Xeon).", "r²SCAN response to a field in the DFT code, 2 runs (97 to 103 atoms): 19 to 28 s each on one H100.", "r²SCAN+rVV10 force constants in the DFT code, along moves proposed by the learned potential PET-MAD-S 1.6, 2 runs (97 to 103 atoms): 228 to 296 s each on 16 vCPUs (AMD EPYC, Intel Xeon)."]}